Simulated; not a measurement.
{"formula": "Zr4Sb2AsP", "space_group": "P-3m1", "property": "phonon-limited electrical resistivity", "method": {"name": "Harmonic phonons and their coupling to the electrons by linear response in PBEsol, with spin–orbit coupling, and then the Boltzmann equation, whose result our own script scales to the converged plasma energy", "program": "dft", "known_error": "In our tests on 16 heavy metals it gave 0.6 to 1.3 times the measured resistivities, and typically 0.85 times."}, "notes": ["Sb and As are ordered here on sites with like surroundings, over which a real sample may mix them at random. The resistivity is the ordered model's. Scattering by disorder is left out, and can far outweigh the phonons', so the disordered alloy's may be many times higher.", "The mesh of phonons stands for a supercell 11 Å wide. The electrons' smearing of 0.4 eV, with which the phonons were calculated, can hide a weak charge-density wave. For the sums over the Fermi surface, the phonons and their coupling were interpolated onto a much denser mesh.", "The resistivity that is given without an axis is the inverse of the conductivity's mean over directions, the mean free path is a mean too, and the plasma energy a root mean square.", "In our tests on 19 superconductors, which were without spin–orbit coupling, λ in PBEsol missed the value inferred from experiment by a factor of 1.4 on average.", "It's in PBEsol since we don't run r²SCAN's linear response with spin–orbit coupling."], "caution": "Some of these results are doubtful; see the notes after them.", "structure": {"cell": {"a": 3.886, "c": 13.368}, "sites": [["Zr", "2d", "1/3", "2/3", 0.1097], ["Zr", "2d", "1/3", "2/3", 0.3992], ["Sb", "2d", "1/3", "2/3", 0.7468], ["As", "1a", 0, 0, 0], ["P", "1b", 0, 0, 0.5]], "relaxed_in": "r²SCAN", "starting_structure": "a calculated one from the Open Quantum Materials Database"}, "values": {"resistivity_300K_microohm_cm": 37, "resistivity_by_axis_300K_microohm_cm": {"a": 33, "c": 50}, "resistivity_rise_300K_percent_per_K": 0.37, "resistivity_77K_microohm_cm": 5.1, "resistivity_of_8nm_wire_along_best_of_three_axes_300K_microohm_cm": 72, "current_weighted_mean_free_path_300K_nm": 13, "drude_lifetime_300K_fs": 27, "electronic_thermal_conductivity_by_wiedemann_franz_300K_W_per_m_K": 20, "plasma_energy_eV": 2.2, "plasma_energy_by_axis_eV": {"a": 2.4, "c": 1.8}, "root_mean_square_fermi_speed_1e6_m_per_s": 0.37, "states_of_both_spins_at_fermi_level_per_eV_per_atom": 0.28, "electron_phonon_coupling_lambda": 0.15, "transport_electron_phonon_coupling": 0.17, "phonon_energy_below_which_half_of_the_transport_coupling_lies_meV": 21, "phonon_energy_below_which_half_of_the_resistivity_at_77K_lies_meV": 17}, "ground_state": {"method": "r²SCAN", "program": "dft", "energy_above_hull_meV_per_atom": 2, "magnetic_order": "none"}, "notes_on_the_results": {"notes": ["The values aren't for the structure given, but for the one to which it relaxes again in PBEsol without spin–orbit coupling, where its volume is 3.3% smaller.", "In μΩ cm, the resistivity is 1207 times the transport coupling, λ_tr, over the square of the plasma energy in eV, times 0.94 for how fully 300 K excites the phonons, and times 0.94 for the rest: the current favours the states that scatter least, and the bands change within kT of the Fermi level. The rise with temperature and the value at 77 K are by Ziman's formula, which at 77 K lay 10 to 80% above the full Boltzmann equation in our tests.", "The wire is a square one along a, the best of three directions at right angles, whose walls scatter every electron diffusely. Wires in other directions may differ: in our two tests on cubic metals, they gave up to 7% more in NiAl, and about twice as much in ReO₃.", "The mean free path isn't scaled to the converged plasma energy, and its convergence with the mesh for the Fermi surface wasn't checked. With an eighth of the points on the mesh for the Fermi surface, the resistivity comes out 1% higher, and the wire's differs by 1%. The full mesh's density of states is within 3% of the converged one. The phonons' own mesh wasn't refined. The phonons were calculated directly at none of the wavevectors that would double the primitive cell, so an instability there could be missed."]}, "run_times": {"this_property": ["PBEsol single point, 2 runs (8 atoms): 7 s (72 k-points) and 16 s (676 k-points) on 4 vCPUs (Intel Xeon).", "PBEsol relaxation (8 atoms, 225 k-points, 5 steps): 19 s on 4 vCPUs (Intel Xeon).", "PBEsol+SOC DFPT electron–phonon coupling with its ground state, Boltzmann resistivity and Eliashberg equations (8 atoms, 243 k-points, 9-point q-mesh, 4,608-point fine k- and q-mesh): 63 min on 60 vCPUs (Intel Xeon).", "Together these used 63 vCPU-hours."]}}